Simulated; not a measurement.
{"formula": "LiBH4", "space_group": "Ama2", "property": "band gap under pressure", "method": {"name": "r²SCAN, from cells of slightly less and more volume with the shape and atoms relaxed, at 0 K", "program": "dft", "known_error": "In our tests of r²SCAN on nine mostly stiff crystals without moments, the gap's dE/d ln V was on average 1.0 eV from the measured one and its dE/dP 7 meV per GPa, though a soft crystal's error per GPa can be many times that."}, "notes": ["The remaining notes are on the crystal's structure and ground state.", "A real form can lie above another if it is made at high pressure or temperature. DFT can also misrank two forms, as r²SCAN puts rutile above anatase, and hcp Co above bcc.", "The gap in r²SCAN is typically 20 to 30% too narrow, by our tests."], "caution": "The crystal's structure or ground state is in some doubt; see the notes after the results.", "structure": {"cell": {"a": 6.275, "b": 5.653, "c": 5.642}, "sites": [["Li", "4a", 0, 0, 0], ["B", "4b", 0.25, 0.2359, 0.2385], ["H", "4b", 0.25, 0.0206, 0.2398], ["H", "4b", 0.25, 0.2878, 0.4473], ["H", "8c", 0.0922, 0.3152, 0.1408]], "relaxed_in": "r²SCAN", "starting_structure": "a calculated one from the Materials Project"}, "values": {"gap_slope_with_pressure_meV_per_GPa": -185, "gap_slope_with_log_volume_eV": 3.37, "least_direct_gap_slope_with_log_volume_eV": 2.02, "hydrostatic_bulk_modulus_GPa": 18.3}, "measured": ["Measured on LiBH4 (Pnma): bulk modulus 14.5 GPa."], "ground_state": {"method": "r²SCAN", "program": "dft", "energy_above_hull_meV_per_atom": 20, "band_gap_eV": 5.94, "magnetic_order": "none"}, "notes_on_the_results": {"notes": ["With 2% less and more volume (steps of 0.02 in ln V), and the shape and atoms relaxed, the pressure changes by +0.38 and −0.35 GPa, which is a bulk modulus of 18.3 GPa. Each 1% of volume changes a by 0.30%, b by 0.23% and c by 0.47%.", "The r²SCAN gap changes by −68 meV when squeezed and by +67 meV when stretched, so dE/d ln V is 3.37 eV and dE/dP is −184.6 meV per GPa.", "The least direct gap changes by −40 meV when squeezed and by +40 meV when stretched, so its dE/d ln V is 2.02 eV and its dE/dP is −110.5 meV per GPa.", "The remaining notes are on the crystal's structure and ground state.", "The crystal lies 20 meV per atom above another structure of this formula, one from the Materials Project in space group Pnma."]}, "run_times": {"this_property": ["r²SCAN relaxation in a fixed cell, 6 runs (12 atoms, 392 k-points): from 3 s (1 step) to 12 s (5 steps) on 16 vCPUs (AMD EPYC), summing to 41 s.", "r²SCAN single point with band energies, 3 runs (12 atoms, 96 k-points, bands at 61 k-points): 6 to 7 s each on 4 vCPUs (AMD EPYC), summing to 19 s.", "Together these used 12 vCPU-minutes."]}}